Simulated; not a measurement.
{"formula": "YCrSeO6", "space_group": "P-31c", "property": "lattice thermal conductivity", "of": {"temperature_K": 300}, "method": {"name": "the phonons' Boltzmann equation with three-phonon, four-phonon and isotope scattering but none by spins, and wave-like tunnelling between branches, on forces from r²SCAN+U", "program": "The DFT code, phono3py 4.13 and FourPhonon 1.3, with our own scripts for the force constants", "known_error": "In our test of r²SCAN near 300 K on 44 crystals that are bonded in three dimensions, it lay typically 13% above single crystals' measured values and 50% above polycrystals', and one in ten was off by a factor of 2. None of those was a metal or a magnet, or held hydrogen."}, "notes": ["The conductivity is a mean over directions, for the perfect lattice as it is at 0 K, whether or not that survives to this temperature.", "The force constants were fitted to the forces in 40 randomly displaced supercells, with Born charges found by perturbation theory with PBEsol+U, on the crystal as relaxed in that, with a U of 2.8 eV on Cr.", "The strongest bonds set the cubic forces' share, which says little of a loosely held atom.", "The carriers' medians are weighted by the heat that each mode carries, and that of the free path needn't be the product of the other two. These medians follow whichever modes still carry the heat, so more scattering can raise them.", "Branches are counted from the lowest at each wavevector.", "The phonons' mesh has 405 wavevectors, and a listed mode's share of the heat is that of all its equivalent wavevectors together. The modes nearest Γ also stand for the longer waves that the mesh misses, so their shares, and those of the lowest frequencies, depend on the mesh.", "Tunnelling between branches is in the conductivity, and is left out of the shares of the heat and of the medians.", "The crystal is taken as perfectly ordered, and any mixing of its elements on one kind of site, as in a solid solution, would usually lower the conductivity, and greatly if their masses differ widely.", "The heat capacity and the diffusivity too are the vibrations' alone.", "Wavevectors q are in the reciprocal axes of the conventional cell.", "The remaining notes are on the crystal's structure and ground state.", "In our tests on oxides, the gap in r²SCAN with a U missed measured ones by 0.5 eV on average, and was about as often too wide as too narrow.", "r²SCAN+U can choose the wrong magnetic order, or give one to a crystal that really has none."], "structure": {"cell": {"a": 4.969, "c": 9.638}, "sites": [["Y", "2b", 0, 0, 0], ["Cr", "2c", "1/3", "2/3", 0.25], ["Se", "2d", "2/3", "1/3", 0.25], ["O", "12i", 0.0249, 0.3788, 0.6437]], "relaxed_in": "r²SCAN+U (U = 1 eV on Cr)", "starting_structure": "a calculated one from the Open Quantum Materials Database"}, "values": {"conductivity_W_per_m_K": 13, "conductivity_by_axis_W_per_m_K": {"a": 14, "b": 14, "c": 10}, "isotopically_pure_conductivity_W_per_m_K": 13, "conductivity_in_100_nm_grains_W_per_m_K": 8.3, "conductivity_by_axis_within_one_100_nm_grain_W_per_m_K": {"a": 9.2, "b": 9.2, "c": 6.7}, "frequency_below_which_heat_is_carried_in_100_nm_grains_cm-1": {"50%": 109, "90%": 328}, "percent_of_heat_by_the_lowest_three_branches_in_100_nm_grains": 51, "lattice_thermal_diffusivity_mm2_per_s": 4.9, "isochoric_heat_capacity_MJ_per_m3_K": 2.58, "heat_carriers": {"median_free_path_nm": 37, "median_speed_km_per_s": 3.5, "median_lifetime_ps": 11, "percent_of_heat_capacity_that_carries_half_the_heat": 1.7}, "frequency_below_which_heat_is_carried_cm-1": {"50%": 91, "90%": 253}, "percent_of_heat_by_frequency_cm-1": {"0 to 50": 16, "50 to 100": 39, "100 to 150": 27, "150 to 200": 4, "200 to 250": 3, "250 to 300": 3, "300 to 350": 1, "350 to 400": 4, "over 400": 3}, "percent_of_heat_by_branch": {"1": 19, "2": 19, "3": 25, "4": 9, "5": 8, "6": 3, "7 to 54": 18}, "modes_that_carry_the_most_heat": [{"branch": 3, "at": "q = (1/9, 0, 0)", "equivalent_wavevectors": 6, "frequency_cm-1": 68, "speed_km_per_s": 7.7, "lifetime_ps": 31, "percent_of_heat": 8.4}, {"branch": 3, "at": "q = (1/9, 0, 1/5)", "equivalent_wavevectors": 12, "frequency_cm-1": 81, "speed_km_per_s": 7.2, "lifetime_ps": 14, "percent_of_heat": 5.5}, {"branch": 1, "at": "q = (1/9, 0, 1/5)", "equivalent_wavevectors": 12, "frequency_cm-1": 43, "speed_km_per_s": 3.8, "lifetime_ps": 48, "percent_of_heat": 5.2}, {"branch": 2, "at": "q = (1/9, 0, 1/5)", "equivalent_wavevectors": 12, "frequency_cm-1": 44, "speed_km_per_s": 4.4, "lifetime_ps": 23, "percent_of_heat": 3.3}, {"branch": 3, "at": "q = (0, 0, 1/5)", "equivalent_wavevectors": 2, "frequency_cm-1": 45, "speed_km_per_s": 6.4, "lifetime_ps": 59, "percent_of_heat": 3.1}, {"branch": 2, "at": "q = (1/9, 0, 0)", "equivalent_wavevectors": 6, "frequency_cm-1": 41, "speed_km_per_s": 4.7, "lifetime_ps": 20, "percent_of_heat": 2.1}, {"branch": 5, "at": "q = (1/9, 0, 2/5)", "equivalent_wavevectors": 12, "frequency_cm-1": 107, "speed_km_per_s": 5.8, "lifetime_ps": 9.9, "percent_of_heat": 2.0}, {"branch": 1, "at": "q = (1/9, 0, 0)", "equivalent_wavevectors": 6, "frequency_cm-1": 29, "speed_km_per_s": 3.2, "lifetime_ps": 33, "percent_of_heat": 1.6}], "heat_capacity_weighted_anharmonic_linewidth_percent_of_frequency": 0.82, "cubic_forces_at_classical_thermal_displacements_percent_of_harmonic": 12, "four_phonon_percent_of_heat_carrying_phonons_scattering": 4, "tunnelling_percent_of_conductivity": 3}, "ground_state": {"method": "r²SCAN+U", "program": "dft", "energy_above_hull_meV_per_atom": 39, "magnetic_order": "antiferromagnetic"}, "notes_on_the_results": {"notes": ["The forces are those of the antiferromagnetic state that was calculated, at 0 K. Its spins then have less symmetry than the crystal, so the fit averages the force constants over their domains, and misses the harmonic forces by 1.1%. Heat that the spins carry is left out, and so is their scattering of phonons. That scattering would lower the lattice's part, above all where the spins are disordered. In our test at 300 K, MnF₂, MnO and MnTe, and NiO and Fe₂O₃ with a U, came out at 0.7 to 1.4 times their measured conductivities, but Cr₂O₃ at 3.4 times.", "The conductivity would be 4% higher without four-phonon scattering, and 1% higher in the relaxation-time approximation.", "Our own correction for the longest sound waves, which phono3py's mesh samples poorly, gives 12% of the conductivity.", "The grains' walls are taken to scatter every phonon. The conductivity in grains includes 0.36 W/(m K) of tunnelling, which was calculated again with the walls' scattering added to the modes' widths. The values by axis within one grain include tunnelling.", "By the fitted force constants, the lowest optical mode at Γ is 113 cm⁻¹, moving the atoms mostly perpendicular to c, with 41% of its kinetic energy on O, 35% on Se and 24% on Cr; and the lowest mode of the waves that double the cell, at M, is 67 cm⁻¹, moving the atoms mostly perpendicular to c, with 51% of its kinetic energy on Y, 20% on O, 16% on Se and 12% on Cr. A mode can be low because its atoms are heavy, so these shares needn't show which atom is held most loosely.", "A separate calculation of its harmonic spectrum, by frozen waves, found no imaginary mode at its own wavevectors."]}, "run_times": {"this_property": ["Drawing of randomly displaced supercells: 2 s on 4 vCPUs (AMD EPYC).", "r²SCAN+U single point, 44 runs (spin-polarised): from 21 s (108 atoms, 3 k-points) to 86 s (180 atoms, 4 k-points) on 16 vCPUs (AMD EPYC), summing to 33 min.", "PBEsol+U single point (36 atoms, 24 k-points, spin-polarised): 27 s on 4 vCPUs (AMD EPYC).", "PBEsol+U single point (36 atoms, 96 k-points, spin-polarised): 27 s on 16 vCPUs (AMD EPYC).", "PBEsol+U relaxation (36 atoms, 24 k-points, spin-polarised, 5 steps): 21 s on 16 vCPUs (AMD EPYC).", "PBEsol+U single point with band energies, 3 runs (36 atoms, 96 k-points, spin-polarised): from 36 s (bands at 34 k-points) to 53 s (bands at 70 k-points) on 16 vCPUs (AMD EPYC), summing to 2.1 min.", "PBEsol+U DFPT permittivity and Born charges with their ground state (36 atoms, 54 k-points, further k-points of its own for the field's response, spin-polarised): 2.8 min on 16 vCPUs (AMD EPYC).", "phono3py and FourPhonon, phonon Boltzmann transport with three-phonon scattering and randomly sampled four-phonon processes, after a fit of force constants to given forces (18 atoms, 405 three-phonon q-points): 3.8 min on 16 vCPUs (AMD EPYC).", "Together these used 11 vCPU-hours."]}}